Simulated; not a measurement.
{"formula": "Ca2RhSn8", "space_group": "P4/mmm", "property": "Bader charges", "method": {"name": "r²SCAN, with Bader's analysis of the density", "program": "our DFT code", "known_error": "In our tests on over 100 crystals, our DFT code's and VASP's mean charges of an element differed by 0.01 e in the median, and by about 0.3 e at most, in perchlorates, where our DFT code's match a calculation with all the electrons."}, "notes": ["Sites are numbered by element in the order of the structure's list, and are given only where an element's atoms differ by 0.05 e or more.", "A Bader charge is not an oxidation state: in a salt it's usually smaller, and in an alloy it also counts how the atoms share the space.", "Our own script averages the atoms' charges, and gives any maximum of the density on a bond between two like atoms of a non-metal or metalloid to those atoms.", "Electrons between the atoms, as in an electride, count as an atom's unless the density has a maximum there.", "The values leave out spin–orbit coupling.", "The remaining notes are on the crystal's structure and ground state.", "r²SCAN puts grey tin, the reference for Sn, about 0.1 eV per atom too far below white tin, the metal (against the real difference in Mehl et al., arXiv:2010.07168). So a metal's formation energy can be about 0.1 eV too high for each Sn atom, as our fit to measured intermetallics also finds, with a wide scatter. That changes its energy above the hull only where elemental Sn is a competing phase."], "values": {"mean_charges_e": {"Ca": 1.34, "Rh": -0.86, "Sn": -0.23}, "charges_of_unlike_sites_e": {"Sn1": -0.43, "Sn2": -0.42, "Sn3": -0.03}, "mean_basin_volumes_Å3": {"Ca": 14.3, "Rh": 20.8, "Sn": 28.4}}, "structure": {"cell": {"a": 4.697, "c": 12.523}, "sites": [["Ca", "2g", 0, 0, 0.3063], ["Rh", "1a", 0, 0, 0], ["Sn", "2e", 0, 0.5, 0.5], ["Sn", "2h", 0.5, 0.5, 0.3044], ["Sn", "4i", 0, 0.5, 0.1205]], "relaxed_in": "r²SCAN", "starting_structure": "a calculated one from the Alexandria database"}, "ground_state": {"method": "r²SCAN", "program": "our DFT code", "energy_above_hull_meV_per_atom": 68, "magnetic_order": "none"}, "run_times": {"this_property": ["Our DFT code, r²SCAN single point with Bader charges (11 atoms, 324 k-points): 34 s on 4 vCPUs (AMD EPYC)."]}}